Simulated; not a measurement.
{"formula": "Cu2MgSiSe2S2", "space_group": "C2", "property": "refractive index and optical absorption", "method": {"name": "r²SCAN by independent particles, moved to HSE06's gap, without excitons, local fields, phonons or spin–orbit coupling", "program": "dft", "known_error": "In our tests on 54 crystals with direct gaps over 1.2 eV, it missed the refractive index measured below the gap by 3% on average, while Abbe numbers were about a quarter too high, and absorption near the edge was often only half the measured."}, "notes": ["The onsets share the error of HSE06's gap. In our tests on 80 compounds of Cu or Ag, HSE06 missed the measured gap by 0.35 eV on average, and was usually too narrow.", "The remaining notes are on the crystal's structure and ground state.", "r²SCAN puts Cu's and Ag's filled d levels too high, so such a compound's gap is typically 0.6 to 1.1 eV too narrow, and can close."], "structure": {"cell": {"a": 11.84, "b": 5.529, "c": 5.541, "beta": 117.09}, "sites": [["Cu", "4c", 0.2504, 0, 0.2787], ["Mg", "2a", 0, 0.5118, 0], ["Si", "2b", 0, 0.9853, 0.5], ["Se", "4c", 0.1303, 0.2221, 0.8578], ["S", "4c", 0.1239, 0.7693, 0.3985]], "relaxed_in": "r²SCAN", "starting_structure": "a calculated one from the Open Quantum Materials Database"}, "values": {"refractive_index_at_long_wavelengths": 2.48, "electronic_permittivity": 6.16, "refractive_index_at_589_nm": 2.65, "refractive_index_at_589_nm_by_polarisation": {"at 17° from c": 2.61, "along b": 2.61, "at 44° from a": 2.72}, "birefringence_at_long_wavelengths": 0.083, "birefringence_at_589_nm": 0.11, "abbe_number": null, "onset_of_direct_absorption_at_1_per_μm_eV": 2.58, "onset_above_band_gap_eV": 0.09, "onset_of_direct_absorption_at_10_per_μm_eV": 3.43, "direct_absorption_at_589_nm_per_μm": 0, "efficiency_of_an_ideal_solar_cell_0.5_μm_thick_by_direct_absorption_percent": 10.4}, "ground_state": {"method": "r²SCAN", "program": "dft", "energy_above_hull_meV_per_atom": 22, "magnetic_order": "none"}, "notes_on_the_results": {"notes": ["Every transition is moved up by 0.80 eV, which makes the least direct gap 2.49 eV, as in HSE06. That is also its band gap.", "The transition across r²SCAN's least direct gap, at Γ, is allowed: its Kane energy 2|p|²/m is 2.35 eV, as a mean over polarisations. That is summed over the 2 transitions within about 0.03 eV of the lowest.", "Some polarisation reaches 1 per μm at 2.53 eV, and at 2.78 eV all of them do, a spread of 0.25 eV. The first polarisation lies at 5° from c and the last at 16° from a, 84° apart.", "Up to 9 eV, the mean ε₂, smoothed, has peaks of 8.5 at 4.9 eV and 8.7 at 7.8 eV.", "The mean index rises by 0.1796 from 656 to 486 nm, for an Abbe number of 9.2, which doesn't count, since the crystal absorbs at or near those wavelengths.", "Sunlight (AM1.5G) offers 6.4 mA/cm² above the band gap of 2.49 eV, of which a film 500 nm thick on a mirror, with no reflection at its front, absorbs 5.2. With only the radiative loss of a perfect absorber with that gap, a film's efficiency would be 10.4%."]}, "run_times": {"this_property": ["HSE06 single point with band energies (8 atoms, 60 k-points, bands at 3 k-points): 30 s on 16 vCPUs (AMD EPYC).", "r²SCAN single point with independent-particle optics, 2 runs (8 atoms, 120 k-points): 21 s (1 k-point for the optics, 14 empty bands) and 3.0 min (32 empty bands) on 4 vCPUs (AMD EPYC).", "Together these used 21 vCPU-minutes."]}}